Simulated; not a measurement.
{"formula": "Sb2SeS2", "space_group": "Pnma", "property": "dielectric response", "method": {"name": "r²SCAN perturbation theory for the field, and r²SCAN+rVV10 finite displacements for the vibrations, at 0 K", "program": "dft", "known_error": "In our tests against measurements, in r²SCAN, electronic permittivities of main-group and closed-shell compounds were typically 4% too high (65 crystals)."}, "notes": ["In our tests on crystals that have gaps under 1.5 eV and no Pb or Bi, the electronic permittivity was up to 40% off.", "The indices and the reflectance, at normal incidence, hold well below the gap and above the vibrations, and the polarisability is by Clausius and Mossotti's relation. A single permittivity is a mean over directions, and the single index and the reflectance follow from the mean electronic permittivity. The principal indices are listed lowest first, and the birefringence is their spread.", "Tensors have x along a and y in the plane of a and b, and a Born tensor is that of the atom at its site's listed position, with a row for each direction of the field. An element's sites are numbered in the structure's order.", "The listed frequencies are harmonic, at Γ and transverse, with each degenerate set given once, and a negative one is imaginary. Stability away from Γ wasn't calculated.", "The values leave out spin–orbit coupling.", "The remaining notes are on the crystal's structure and ground state.", "Without spin–orbit coupling, a narrow gap in r²SCAN+rVV10 of a compound of Sb, Te, Hg or Tl can be too wide as well as too narrow."], "caution": "Some of these results are doubtful; see the notes after them.", "values": {"static_permittivity": null, "electronic_permittivity": 19.2, "ionic_permittivity": null, "refractive_index": 4.38, "principal_refractive_indices": [3.247, 3.445, 5.933], "birefringence": 2.686, "reflectance_below_the_gap": 0.395, "electronic_polarisability_Å3_per_formula_unit": 28.8, "static_permittivity_tensor": null, "electronic_permittivity_tensor": [[10.5, 0, 0], [0, 35.2, 0], [0, 0, 11.9]], "born_charges_e": [{"site": "Sb1", "mean": 5.26, "tensor": [[4.3, 0, 1.84], [0, 7.68, 0], [-0.11, 0, 3.8]]}, {"site": "Sb2", "mean": 4.94, "tensor": [[3.2, 0, -0.86], [0, 6.54, 0], [-0.17, 0, 5.07]]}, {"site": "Se", "mean": -1.72, "tensor": [[-1.67, 0, -0.63], [0, 0.23, 0], [-0.41, 0, -3.72]]}, {"site": "S1", "mean": -4.02, "tensor": [[-2.02, 0, 1.45], [0, -7.59, 0], [1.79, 0, -2.46]]}, {"site": "S2", "mean": -4.45, "tensor": [[-3.8, 0, -0.08], [0, -6.86, 0], [-0.18, 0, -2.69]]}], "infrared_active_frequencies_cm-1": [-107, 30, 62, 63, 70, 78, 83, 93, 105, 106, 109, 122, 154, 157, 185, 207, 214, 220, 232, 275, 287, 293], "permittivity_that_each_adds": null, "other_optical_frequencies_cm-1": [-112, -107, -99, -39, -8, 19, 37, 44, 47, 49, 54, 62, 64, 69, 77, 84, 89, 97, 99, 100, 102, 103, 107, 111, 117, 155, 162, 188, 192, 217, 223, 225, 273, 285, 307], "highest_polar_longitudinal_frequency_cm-1": 307}, "structure": {"cell": {"a": 8.658, "b": 5.49, "c": 11.823}, "sites": [["Sb", "4c", 0.138, 0.25, 0.2345], ["Sb", "4c", 0.1504, 0.25, 0.9054], ["Se", "4c", 0.3411, 0.25, 0.0732], ["S", "4c", 0.3635, 0.25, 0.7662], ["S", "4c", 0.4018, 0.25, 0.3962]], "relaxed_in": "r²SCAN+rVV10", "starting_structure": "a calculated one from the Alexandria database"}, "ground_state": {"method": "r²SCAN+rVV10", "program": "dft", "energy_above_hull_meV_per_atom": 89, "magnetic_order": "none"}, "notes_on_the_results": {"notes": ["The least direct gap is only 0.63 eV in r²SCAN, whose gaps are usually too narrow, so the electronic permittivity and the figures that follow from it may be too large. In our tests r²SCAN's ε∞ was 7% above measurement in GaAs, but 29% in Cu₂O, whose band edge has d states.", "The static permittivity is too unsure to count as a result. A vibration at Γ is imaginary, at 112i cm⁻¹, so in r²SCAN+rVV10 the crystal would distort, unless zero-point motion or heat holds it. The ions' response holds only at a minimum. Moving the atoms along the vibration at 112i cm⁻¹ would lower the space group to P2_1/c. From the electrons and the real vibrations alone, the static permittivity would be 23.9 along a, 1094 along b and 24.9 along c, with a mean of 381.", "The lowest optical vibration's kinetic energy is 61% S and 39% Sb, and the highest one's 78% S and 19% Sb.", "By site, the lowest vibration's kinetic energy is 36% S1, 25% S2, 25% Sb1 and 13% Sb2.", "The structure's symmetry forbids piezoelectricity.", "The remaining notes are on the crystal's structure and ground state.", "Another structure of this formula, one built by analogy with a form of Sb₂Te₂Se, in space group R-3m, whose strongest bonds, judged by their lengths, form layers, lies 13 meV per atom below the crystal."]}, "run_times": {"this_property": ["r²SCAN+rVV10 finite-difference Γ-point phonons with their ground state (20 atoms, 80 k-points): 6.5 min on 16 vCPUs (AMD EPYC).", "r²SCAN DFPT permittivity and Born charges with their ground state (20 atoms, 80 k-points, 400-point k-mesh for the density and further k-points of its own for the field's response): 3.2 min on 16 vCPUs (AMD EPYC).", "Together these used 2.6 vCPU-hours."]}}